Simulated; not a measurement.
{"formula": "SrLaAuO3", "space_group": "Cmcm", "property": "band gap", "method": {"name": "HSE06, without phonons or spin–orbit coupling, but for the values that name the coupling", "program": "dft", "known_error": "In our tests on 150 semiconductors to which it gave 1 to 4 eV, HSE06 missed the measured gap by 0.3 eV on average, and was up to about 1 eV too narrow in ionic ones."}, "notes": ["The change that spin–orbit coupling makes to the gap is from HSE06 made self-consistent with it.", "In our tests on 16 gaps under 4 eV, HSE06 with the coupling was 0.2 eV narrower than measured on average, and it can be 1 eV narrower in an ionic crystal.", "Coordinates of k are in the reciprocal axes of the conventional cell."], "values": {"band_gap_eV": 3.36, "gap_type": "indirect", "valence_top_at": "Γ", "conduction_bottom_at": "zone-boundary point k = (0.5, 0.5, 0)", "least_direct_gap_eV": 3.5, "least_direct_gap_at": "zone-boundary point k = (0.5, 0.5, 0)", "band_gap_with_spin_orbit_eV": 3.22, "least_direct_gap_with_spin_orbit_eV": 3.38}, "structure": {"cell": {"a": 3.955, "b": 13.346, "c": 8.672}, "sites": [["Sr", "4c", 0, 0.3208, 0.25], ["La", "4a", 0, 0, 0], ["Au", "4c", 0, 0.623, 0.25], ["O", "4c", 0, 0.9254, 0.25], ["O", "8f", 0, 0.3834, 0.52]], "relaxed_in": "r²SCAN", "starting_structure": "a calculated one from the Open Quantum Materials Database"}, "ground_state": {"method": "r²SCAN", "program": "dft", "energy_above_hull_meV_per_atom": 95, "band_gap_eV": 2.53, "band_gap_with_spin_orbit_eV": 2.4, "magnetic_order": "none"}, "run_times": {"this_property": ["HSE06 single point with band energies, 2 runs (12 atoms, bands at 1 k-point): 10 s (24 k-points) and 48 s (48 k-points) on 16 vCPUs.", "HSE06+SOC single point with band energies (12 atoms, 24 k-points, bands at 1 k-point): 62 s on 16 vCPUs (AMD EPYC).", "Together these used 32 vCPU-minutes."]}}